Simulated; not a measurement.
{"formula": "In2O3", "space_group": "Pbca", "property": "pair of antisites", "of": {"defect": "In and O on each other's sites", "ends_as": "another defect, in which an exchanged atom lies far from the site that it was given", "charge": 0}, "method": {"name": "r²SCAN supercell, relaxed in a fixed cell", "program": "dft", "known_error": "It wasn't checked against measurement; in our tests larger cells changed it by up to 0.52 eV, and may change it by more where the two atoms aren't neighbours or leave their sites."}, "notes": ["Two nearby atoms of unlike elements, from among In and O, were exchanged in a supercell of 160 atoms that repeats every 11.4 Å, and all atoms were relaxed in the fixed cell.", "This functional tends to spread electrons that may really be localised, with a distortion and a deep level, and no starting structure was made to localise a single one.", "Only the neutral defect was calculated, though in a crystal with a gap a charged one may cost less.", "An element's sites are numbered in the order in which the structure lists them.", "The remaining notes are on the crystal's structure and ground state.", "A real form can lie above another if it is made at high pressure or temperature. DFT can also misrank two forms, as r²SCAN puts rutile above anatase, and hcp Co above bcc.", "The gap of an oxide of Zn, Cd, In or tetravalent Sn in r²SCAN is often half the real one."], "caution": "Some of these results are doubtful; see the notes after them.", "values": {"energy_to_exchange_two_nearby_atoms_eV": 12.05}, "structure": {"cell": {"a": 5.515, "b": 5.701, "c": 15.948}, "sites": [["In", "8c", 0.0001, 0.2026, 0.0707], ["In", "8c", 0.0025, 0.2432, 0.8182], ["O", "8c", 0.141, 0.1218, 0.2018], ["O", "8c", 0.1468, 0.6588, 0.5523], ["O", "8c", 0.2058, 0.5246, 0.8753]], "relaxed_in": "r²SCAN", "starting_structure": "a calculated one from the Materials Project"}, "ground_state": {"method": "r²SCAN", "program": "dft", "energy_above_hull_meV_per_atom": 32, "magnetic_order": "none"}, "notes_on_the_results": {"notes": ["The cheapest pair that stays exchanged is In1–O2 (4.15 Å), whose exchange takes 12.05 eV.", "The exchanged O ends 1.5 Å and the exchanged In ends 1.1 Å from the site that it was given, so the energy is that of what the swap turns into, and not of a plain pair of antisites. The distances that shorten by 0.4 Å or more, to under 3.6 Å, are 1 In–In from 3.58 to 2.85 Å, 2 In–O from 3.07 to 2.10 Å, 1 In–O from 2.94 to 2.20 Å, 1 In–In from 3.74 to 3.02 Å, 1 In–In from 3.51 to 3.11 Å, 1 In–O from 3.41 to 2.30 Å and 18 more, which may include new bonds. In all, 1 O and 3 In move by 0.6 to 1.5 Å.", "The crystal's gap in r²SCAN is 1.70 eV, and the swap leaves 8.0 electrons in it, about 0.6 eV above the valence band (from 0.3 to 1.0 eV in this cell), and 4.0 electrons in the conduction band or near it. Further filled levels lie up to about 0.3 eV above the valence band. Electrons or holes crowd the band of so small a cell, and an estimate of that, 0.18 eV, has been taken off the energy. Even so, the swap's energy can lie 0.5 eV from a lone one's.", "A learned potential (PET-OMat) finds that In1–O2 (4.15 Å) goes back, so DFT started that pair from the undistorted crystal. Also relaxed: In2–O2 (3.70 Å), 0.41 eV higher; In1–O1 (4.16 Å), 0.54 eV higher. In2–O3 (2.16 Å), In2–O3 (2.23 Å), In1–O2 (2.23 Å), In1–O1 (2.28 Å), In2–O1 (2.15 Å), In2–O1 (2.25 Å), In2–O2 (2.27 Å), In2–O1 (2.16 Å), In1–O3 (2.11 Å), In1–O2 (2.12 Å), In1–O3 (2.25 Å), In1–O2 (2.14 Å), In1–O3 (3.79 Å), In1–O3 (4.19 Å), In1–O3 (3.66 Å), In2–O1 (3.62 Å), In2–O1 (3.72 Å), In1–O2 (3.67 Å), In1–O1 (3.74 Å), In1–O2 (3.80 Å), In1–O2 (3.74 Å), In2–O3 (3.52 Å) and In2–O1 (3.41 Å) don't count, since on relaxing one of the two atoms goes back to its own site. Further pairs were relaxed only with that potential, which can't rule out In2–O3 (3.84 Å) and In2–O2 (4.24 Å). The relaxation kept any symmetry that the pair has, which may be all that stops its atoms from going back.", "The remaining notes are on the crystal's structure and ground state.", "The crystal lies 32 meV per atom above another structure of this formula, a measured one (COD 2310009) in space group Ia-3."]}, "run_times": {"this_property": ["Choice of a supercell, 2 runs: 1 s each on 16 vCPUs (AMD EPYC).", "The learned potential PET-OMat, relaxations of a supercell with an antisite pair, 2 runs (160 atoms): 3.5 min (12 defect positions) and 5.6 min (16 defect positions) on 16 vCPUs (AMD EPYC).", "r²SCAN relaxation in a fixed cell, 28 runs (160 atoms, 4 k-points): from 83 s (6 steps) to 9.8 min (26 steps) on 16 vCPUs, summing to 2.5 h.", "r²SCAN single point, 54 runs: from 8 s (40 atoms, 48 k-points) to 2.5 min (160 atoms, 4 k-points, spin-polarised) on 16 vCPUs, summing to 91 min.", "r²SCAN single point (40 atoms, 16 k-points): 19 s on 4 vCPUs (Intel Xeon).", "Together these used 66 vCPU-hours.", "Its runs, timed or not, include those on the perfect crystal."]}}